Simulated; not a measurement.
{"formula": "Sr2CoScAsO3", "space_group": "P4/nmm", "property": "orbital make-up of the electronic states", "method": {"name": "r²SCAN, with Löwdin's projections of the states", "program": "our DFT code", "known_error": "In our tests on 61 crystals, our DFT code and VASP agreed within 0.05 eV on a centre and 1 point on a share nine times in ten, but another choice of orbitals often changes a share by 10 to 60% of itself, and typically moves a centre by 0.1 eV, or by 0.3 for an early metal's d and 0.7 for a metal's p."}, "notes": ["Our DFT code projects the states on free atoms' orbitals, made orthogonal by Löwdin's method, and our own script averages over energy, so counts and shares are approximate.", "A shell's centre is the mean energy of the middle 80% of its filled states, over all its element's atoms, and its marks are the means around their 10% and 90% points. Its count includes its share of the bonds, so a formally empty shell has one too.", "What a shell has below the lowest energy that is counted, as in the 2s bands of N, O and F, is left out, so its count can be short.", "Energies are from the Fermi level, and states are counted down to −12 eV, or −17 for As 4s. A shell may have gaps between its marks, so its centre is a mean and needn't be a level. Weight in a distant band can pull a mark far out, and the centre too.", "Densities of states are of both spins, and are converged to about 5%, except beside narrow peaks and in dips. Those at the Fermi level are averaged over about 0.1 eV, so beside a steep edge they take in its tail.", "The rest of the states lies in shells that aren't named, such as most elements' outer s, or in no orbital, as between the atoms. Most metals' empty p shells aren't projected on, so their neighbours' counts and shares take in part of that weight.", "The empty d shell of Sr is projected on for the shares, and not for the counts.", "The d shells of Sr and Sc are wide enough to take in part of the neighbours' states, so their weight in the filled states and at the Fermi level can be too high.", "The remaining notes are on the crystal's structure and ground state.", "Without a U, r²SCAN can turn an insulating oxide or halide with moments into a metal.", "r²SCAN can give a metal moments that are too large, or that the real one lacks, and can choose the wrong order."], "caution": "The crystal's structure or ground state is in some doubt; see the notes after the results.", "values": {"filled_shells": {"Co 3d": {"electrons_per_atom": 8.0, "centre_eV": -1.86, "lower_mark_eV": -3.9, "upper_mark_eV": -0.7}, "Sc 3d": {"electrons_per_atom": 1.3, "centre_eV": -4.6, "lower_mark_eV": -5.4, "upper_mark_eV": -3.6}, "As 4s": {"electrons_per_atom": 1.7, "centre_eV": -11.72, "lower_mark_eV": -12.5, "upper_mark_eV": -8.9}, "As 4p": {"electrons_per_atom": 4.0, "centre_eV": -3.9, "lower_mark_eV": -5.5, "upper_mark_eV": -1.8}, "O 2p": {"electrons_per_atom": 5.2, "centre_eV": -4.08, "lower_mark_eV": -5.2, "upper_mark_eV": -3.1}}, "states_at_the_fermi_level_per_eV_per_atom": 0.13, "mean_states_per_eV_per_atom_in_ranges_from_the_fermi_level": {"−1.5 to 0 eV": 0.36, "−0.3 to 0 eV": 0.12, "0 to 0.3 eV": 0.13, "0 to 1.5 eV": 0.22}, "shares_at_the_fermi_level_percent": {"Co 3d": 53, "As 4p": 27, "Sr 4d": 11, "O 2p": 1, "Sc 3d": 1, "As 4s": 1, "the rest": 6}, "states_at_the_fermi_level_per_eV_per_atom_of_its_element": {"Sr 4d": 0.055, "Co 3d": 0.53, "Sc 3d": 0.011, "As 4s": 0.008, "As 4p": 0.27, "O 2p": 0.005}}, "structure": {"origin_choice": 2, "cell": {"a": 4.047, "c": 15.478}, "sites": [["Sr", "2c", 0.25, 0.25, 0.1821], ["Sr", "2c", 0.25, 0.25, 0.4124], ["Co", "2a", 0.75, 0.25, 0], ["Sc", "2c", 0.25, 0.25, 0.6957], ["As", "2c", 0.25, 0.25, 0.9258], ["O", "2c", 0.25, 0.25, 0.5679], ["O", "4f", 0.75, 0.25, 0.2827]], "relaxed_in": "r²SCAN", "starting_structure": "a calculated one from the Open Quantum Materials Database"}, "ground_state": {"method": "r²SCAN", "program": "our DFT code", "energy_above_hull_meV_per_atom": 0, "magnetic_order": "ferromagnetic", "kind_of_order_is_decided_in_this_method": false}, "notes_on_the_results": {"notes": ["Within 1.5 eV of the Fermi level the density of states, per eV and atom and averaged over about 0.1 eV, is highest (0.62) at the lower end of that range. Within 1.5 eV of the Fermi level it is lowest (0.098) at the upper end of that range.", "The remaining notes are on the crystal's structure and ground state.", "The magnetic order is undecided, since the lowest states are too close to rank with confidence."]}, "run_times": {"this_property": ["Our DFT code, r²SCAN single point with density of states, 2 runs (16 atoms, 243 k-points, 1,280-point k-mesh for the density of states, spin-polarised): 53 to 58 s each on 16 vCPUs (AMD EPYC).", "Of these, the runs added for the analysis of the shells (methods run: r²SCAN) used 14 vCPU-minutes.", "Of these, the runs added for the analysis of the Fermi level (methods run: r²SCAN) used 15 vCPU-minutes.", "A calculation may also rest on runs that weren't added for it."]}}